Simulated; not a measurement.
{"formula": "Ta2GaN", "space_group": "P6_3/mmc", "property": "Bader charges", "method": {"name": "r²SCAN, with Bader's analysis of the density", "program": "our DFT code", "known_error": "In our tests on over 100 crystals, our DFT code's and VASP's mean charges of an element differed by 0.01 e in the median, and by about 0.3 e at most, in perchlorates, where our DFT code's match a calculation with all the electrons."}, "notes": ["A Bader charge is not an oxidation state: in a salt it's usually smaller, and in an alloy it also counts how the atoms share the space.", "Our own script averages the atoms' charges, and gives any maximum of the density on a bond between two like atoms of a non-metal or metalloid to those atoms.", "Electrons between the atoms, as in an electride, count as an atom's unless the density has a maximum there.", "The values leave out spin–orbit coupling."], "structure": {"cell": {"a": 2.954, "c": 14.41}, "sites": [["Ta", "4f", "1/3", "2/3", 0.5964], ["Ga", "2c", "1/3", "2/3", 0.25], ["N", "2a", 0, 0, 0]], "relaxed_in": "r²SCAN", "starting_structure": "a calculated one from the Open Quantum Materials Database"}, "values": {"mean_charges_e": {"Ta": 1.1, "Ga": -0.45, "N": -1.75}, "mean_basin_volumes_Å3": {"Ta": 14.2, "Ga": 16.3, "N": 9.9}}, "ground_state": {"method": "r²SCAN", "program": "our DFT code", "energy_above_hull_meV_per_atom": 132, "magnetic_order": "none"}, "run_times": {"this_property": ["Our DFT code, r²SCAN single point with Bader charges (8 atoms, 1,156 k-points): 33 s on 4 vCPUs (AMD EPYC)."]}}